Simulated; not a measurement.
{"material": "Pmmn Ag₃Sn(100) on I4/mcm Hf₂Ge(112)", "family": "joints between two conductors", "design": {"substrate": "Hf2Ge", "film": "Ag3Sn", "fit": 1}, "method": "One abrupt interface between two stoichiometric slabs in vacuum, at 0 K, with the film strained to the substrate. Indices are on the axes of each space group's standard setting. Each crystal was relaxed beforehand in r²SCAN+rVV10 in VASP. The learned potential PET-MAD ranked its faces and endings, and with D3 chose the arrangement, and but for magnetic metals and some other magnets set the film's thinning and inner displacements and each slab's far face, which DFT holds as they are. r²SCAN+rVV10 in our DFT code (PAW, 480 eV, dipole correction) relaxed up to 6 Å on each side of the interface, and the same atoms of each slab alone, for up to three pairs of endings. The values are those of the pair with the highest work of separation less the cost of its two cuts, which is the potential's less what the bare slabs gain in DFT.", "check_against_measurements": {"summary": "The works were compared with published values for 30 pairs. The 6 pairs of solid elements, whose values rest on estimated surface energies, were 0.27 J/m² off (root mean square), but the 24 of a metal on a carbide, nitride or boride, mostly measured as liquid drops and then raised by 28% (the median by which the solid metals' calculated surface energies exceed their liquids' measured surface tensions), were 1.3 J/m² too high on average, and their differences hardly beat predicting none (1.15 against 1.26 J/m²). The work functions of 41 faces, nearly all of elements, were 0.31 eV off, and 0.11 eV too low on average. Works between other compounds, and the distance, are unchecked. About a fifth of the library was added after this comparison: most of its magnets, ordered alloys and semimetals, every crystal of over 24 atoms, and those with Pr, Nd or a noble gas.", "properties": {"work of separation": {"bar": "missed, with an error in a change of 1.18 J/m², against a bar of 0.45 and 1.44 for predicting no change", "least_change_taken_as_resolved": "1.45 J/m²"}, "contact potential": {"bar": "missed, with an error in a change of 0.41 eV, against a bar of 0.30 and 0.82 for predicting no change", "least_change_taken_as_resolved": "0.45 eV"}}}, "warnings": ["Nothing tests how far the two crystals would react in time, or whether this interface could be grown. Other faces, endings or oxygen contents can give very different values."], "caution": "Some of these results are doubtful; see the notes after them.", "substrate": {"formula": "Hf2Ge", "space_group": "I4/mcm", "lattice_lengths_A": [6.576, 6.576, 5.258], "face": "(112)", "cells_in_the_ending": 1, "outer_planes_before_relaxing": "Hf, Hf at 0.9 Å, Hf₂Ge₂ at 1.6 Å, Hf at 2.3 Å", "on_the_relaxed_bare_face": "each element's outermost atom lies at a depth of 0.0 Å for Hf and 1.1 Å for Ge", "bare_work_function_eV": 3.24}, "film": {"formula": "Ag3Sn", "space_group": "Pmmn", "lattice_lengths_A": [4.764, 6.022, 5.165], "face": "(100)", "cells_in_the_ending": 1, "outer_planes_before_relaxing": "Ag₃Sn, Ag₃Sn at 2.4 Å", "on_the_relaxed_bare_face": "each element's outermost atom lies at a depth of 0.0 Å for Sn and 0.2 Å for Ag", "note": "The lattice lengths are the unstrained crystal's, and the bare levels the strained film's.", "bare_work_function_eV": 4.49}, "fit": "3 cells of Ag₃Sn(100) on 2 of Hf₂Ge(112), with [001] along [11-1], in 99.3 Å² and 132 atoms; the film is strained by +3.4% and +3.0% in the plane and −3.0% along its normal", "values": {"work_of_separation_J_per_m2": 2.68, "shortest_distance_across_A": 2.67, "contact_potential_eV": 1.25}, "standard_errors": {}, "definitions": {"work_of_separation_J_per_m2": "The energy to part the interface into two relaxed slabs, with the film still strained.", "shortest_distance_across_A": "The shortest distance between an atom of the substrate and one of the film.", "contact_potential_eV": "The film's work function less the substrate's, on the bare faces that join."}, "search": ["the learned potential PET-MAD, with D3's dispersion, relaxed 48 placings of 3 pairs of endings, and has a work of separation of 2.83 J/m² for this one", "Hf₂Ge ends, before relaxing and in one cell of its face, in Hf, Hf at 0.9 Å, Hf₂Ge₂ at 1.6 Å, Hf at 2.3 Å", "Ag₃Sn ends, before relaxing and in one cell of its face, in Ag₃Sn, Ag₃Sn at 2.4 Å"], "other_endings": ["in the same DFT with Hf₂Ge ending in Hf, Hf₂Ge₂ at 0.7 Å, Hf at 1.4 Å, Hf at 2.3 Å, which ranks 0.24 J/m² behind: contact potential +0.79 eV and work of separation 2.29 J/m², with a bare work function of 3.70 eV for Hf₂Ge and Ag–Ge nearest across (its joined cell's furthest atom, of Ag, moved 1.03 Å)", "in the same DFT with Hf₂Ge ending in Hf₂Ge₂, Hf at 0.7 Å, Hf at 1.6 Å, Hf₂Ge₂ at 2.3 Å, which ranks 0.41 J/m² behind: contact potential +0.73 eV and work of separation 2.26 J/m², with a bare work function of 3.76 eV for Hf₂Ge and Ag–Ge nearest across (its joined cell's furthest atom, of Ag, moved 1.83 Å; less sure, for a rearranged joined cell and the start of a reaction or of mixing)"], "bonding": "shortest distance across 2.67 Å (Ag–Ge, the film's atom first); contacts within 1.17 times their covalent radii and 0.7 Å of both atoms' shortest: Ag–Ge 6.0 per nm² at 2.67–2.87 Å, Ag–Hf 25.2 per nm² at 2.79–3.18 Å, Sn–Hf 11.1 per nm² at 2.83–3.23 Å, Sn–Ge 2.0 per nm² at 2.84 Å", "structure": {"cell_A": [[5.342, 0.0, 0.0], [0.0, 18.599, 0.0], [0.0, 0.0, 38.4]], "symbols": "Hf Hf Ge Ge Hf Hf Hf Hf Ge Ge Hf Hf Hf Hf Ge Ge Hf Hf Hf Hf Ge Ge Hf Hf Hf Hf Ge Ge Hf Hf Hf Hf Ge Ge Hf Hf Hf Hf Ge Ge Hf Hf Hf Hf Ge Ge Hf Hf Hf Hf Ge Ge Hf Hf Hf Hf Ge Ge Hf Hf Hf Hf Ge Ge Hf Hf Hf Hf Ge Ge Hf Hf Ag Ag Ag Sn Ag Ag Ag Sn Ag Ag Ag Sn Ag Ag Ag Sn Ag Ag Ag Sn Ag Ag Ag Sn Ag Ag Ag Sn Ag Ag Ag Sn Ag Ag Ag Sn Ag Ag Ag Sn Ag Ag Ag Sn Ag Ag Ag Sn Ag Ag Ag Sn Ag Ag Ag Sn Ag Ag Ag Sn", "substrate_atoms": 72, "positions_from_the_learned_potential_A": [[4.34, 3.81, 7.56], [4.33, 0.83, 7.55], [1.68, 4.66, 7.36], [1.68, 18.59, 7.35], [0.46, 6.98, 8.2], [1.88, 2.33, 8.86], [3.16, 8.42, 9.73], [3.15, 5.52, 9.73], [0.5, 0.02, 9.71], [0.5, 4.63, 9.7], [4.4, 2.33, 10.39], [0.61, 6.98, 11.28], [1.85, 3.76, 12.01], [1.85, 0.88, 12.02], [4.53, 4.64, 12.01], [4.52, 0.0, 12.0], [3.11, 6.97, 12.71], [4.65, 2.32, 13.57], [0.56, 8.42, 14.28], [0.56, 5.53, 14.28], [3.23, 0.0, 14.28], [3.23, 4.65, 14.28], [1.83, 2.32, 14.97], [3.36, 6.98, 15.86], [4.61, 3.76, 16.58], [4.61, 0.89, 16.59], [1.94, 4.65, 16.55], [1.94, 18.6, 16.57], [0.53, 6.98, 17.29], [2.08, 2.33, 18.09], [3.33, 8.44, 18.8], [3.33, 5.51, 18.8], [0.62, 0.01, 18.89], [0.62, 4.64, 18.9], [4.62, 2.34, 19.5], [0.64, 6.98, 20.29], [4.34, 13.11, 7.56], [4.33, 10.13, 7.55], [1.68, 13.96, 7.36], [1.68, 9.29, 7.35], [0.46, 16.28, 8.2], [1.88, 11.62, 8.86], [3.16, 17.72, 9.73], [3.15, 14.82, 9.73], [0.5, 9.32, 9.71], [0.5, 13.93, 9.7], [4.4, 11.63, 10.39], [0.61, 16.28, 11.28], [1.85, 13.06, 12.01], [1.85, 10.18, 12.02], [4.53, 13.94, 12.01], [4.52, 9.3, 12.0], [3.11, 16.27, 12.71], [4.65, 11.62, 13.57], [0.56, 17.72, 14.28], [0.56, 14.83, 14.28], [3.23, 9.3, 14.28], [3.23, 13.95, 14.28], [1.83, 11.63, 14.97], [3.36, 16.27, 15.86], [4.61, 13.06, 16.58], [4.61, 10.19, 16.59], [1.94, 13.95, 16.57], [1.94, 9.3, 16.55], [0.53, 16.28, 17.29], [2.08, 11.62, 18.09], [3.35, 17.74, 18.83], [3.34, 14.81, 18.83], [0.62, 9.31, 18.9], [0.61, 13.93, 18.89], [4.62, 11.61, 19.5], [0.81, 16.27, 20.3], [2.86, 10.08, 30.78], [0.1, 8.48, 30.79], [0.1, 11.69, 30.79], [2.82, 13.19, 31.05], [1.02, 13.19, 28.52], [3.66, 8.47, 28.54], [3.66, 11.7, 28.54], [0.97, 10.09, 28.55], [2.83, 10.08, 26.22], [0.09, 8.54, 26.22], [0.09, 11.63, 26.22], [2.79, 13.18, 26.22], [1.11, 13.54, 23.97], [3.69, 8.5, 23.96], [3.29, 11.62, 23.74], [1.08, 9.72, 23.95], [2.16, 10.19, 20.88], [4.72, 9.27, 21.47], [0.25, 11.63, 22.32], [2.34, 13.01, 21.09], [2.86, 3.88, 30.78], [0.1, 2.28, 30.79], [0.1, 5.49, 30.79], [2.82, 6.99, 31.05], [1.02, 6.99, 28.52], [3.66, 2.27, 28.54], [3.66, 5.5, 28.54], [0.97, 3.89, 28.55], [2.83, 3.88, 26.22], [0.09, 2.34, 26.22], [0.09, 5.43, 26.22], [2.79, 6.98, 26.22], [0.8, 6.98, 23.27], [3.3, 2.36, 23.74], [3.69, 5.46, 23.96], [1.08, 4.24, 23.95], [2.17, 3.76, 20.87], [0.26, 2.32, 22.32], [4.72, 4.68, 21.47], [3.19, 6.98, 21.52], [2.86, 16.28, 30.78], [0.1, 14.68, 30.79], [0.1, 17.89, 30.79], [2.82, 0.79, 31.05], [1.02, 0.79, 28.52], [3.66, 14.67, 28.54], [3.66, 17.9, 28.54], [0.97, 16.29, 28.55], [2.83, 16.28, 26.22], [0.09, 14.74, 26.22], [0.09, 17.83, 26.22], [2.79, 0.78, 26.22], [1.13, 0.42, 23.97], [3.73, 14.75, 23.96], [3.74, 17.83, 23.96], [0.85, 16.28, 23.36], [3.3, 16.29, 21.54], [4.89, 14.04, 21.5], [4.9, 18.52, 21.5], [2.35, 0.94, 21.09]], "relaxed_positions_A": [[4.34, 3.81, 7.56], [4.33, 0.83, 7.55], [1.68, 4.66, 7.36], [1.68, 18.59, 7.35], [0.46, 6.98, 8.2], [1.88, 2.33, 8.86], [3.16, 8.42, 9.73], [3.15, 5.52, 9.73], [0.5, 0.02, 9.71], [0.5, 4.63, 9.7], [4.4, 2.33, 10.39], [0.61, 6.98, 11.28], [1.85, 3.76, 12.01], [1.85, 0.88, 12.02], [4.53, 4.64, 12.01], [4.52, 0.0, 12.0], [3.11, 6.97, 12.71], [4.65, 2.32, 13.57], [0.56, 8.42, 14.28], [0.56, 5.53, 14.28], [3.23, 0.0, 14.28], [3.23, 4.65, 14.28], [1.82, 2.33, 15.0], [3.35, 6.97, 15.87], [4.6, 3.77, 16.61], [4.59, 0.88, 16.59], [1.92, 4.66, 16.58], [1.93, 18.6, 16.58], [0.53, 6.97, 17.33], [2.06, 2.33, 18.11], [3.32, 8.44, 18.83], [3.32, 5.51, 18.83], [0.57, -0.01, 18.9], [0.59, 4.65, 18.95], [4.62, 2.32, 19.55], [0.6, 6.97, 20.34], [4.34, 13.11, 7.56], [4.33, 10.13, 7.55], [1.68, 13.96, 7.36], [1.68, 9.29, 7.35], [0.46, 16.28, 8.2], [1.88, 11.62, 8.86], [3.16, 17.72, 9.73], [3.15, 14.82, 9.73], [0.5, 9.32, 9.71], [0.5, 13.93, 9.7], [4.4, 11.63, 10.39], [0.61, 16.28, 11.28], [1.85, 13.06, 12.01], [1.85, 10.18, 12.02], [4.53, 13.94, 12.01], [4.52, 9.3, 12.0], [3.11, 16.27, 12.71], [4.65, 11.62, 13.57], [0.56, 17.72, 14.28], [0.56, 14.83, 14.28], [3.23, 9.3, 14.28], [3.23, 13.95, 14.28], [1.82, 11.62, 15.0], [3.35, 16.27, 15.87], [4.59, 13.07, 16.59], [4.6, 10.18, 16.61], [1.93, 13.95, 16.58], [1.92, 9.29, 16.58], [0.52, 16.27, 17.31], [2.06, 11.62, 18.11], [3.31, 17.72, 18.85], [3.31, 14.82, 18.85], [0.59, 9.3, 18.95], [0.56, 13.96, 18.9], [4.62, 11.63, 19.55], [0.76, 16.27, 20.35], [2.83, 10.08, 30.83], [0.06, 8.48, 30.85], [0.07, 11.69, 30.84], [2.79, 13.19, 31.1], [0.99, 13.19, 28.57], [3.63, 8.47, 28.59], [3.63, 11.69, 28.59], [0.94, 10.08, 28.6], [2.8, 10.08, 26.27], [0.05, 8.54, 26.27], [0.06, 11.63, 26.27], [2.76, 13.18, 26.27], [1.08, 13.56, 24.01], [3.68, 8.53, 24.01], [3.25, 11.62, 23.78], [1.08, 9.69, 23.99], [2.17, 10.2, 20.91], [4.71, 9.27, 21.53], [0.25, 11.62, 22.39], [2.22, 13.03, 21.01], [2.83, 3.88, 30.83], [0.06, 2.28, 30.85], [0.07, 5.49, 30.84], [2.79, 6.99, 31.1], [0.99, 6.99, 28.57], [3.63, 2.27, 28.59], [3.63, 5.49, 28.59], [0.94, 3.88, 28.6], [2.8, 3.88, 26.27], [0.05, 2.34, 26.27], [0.06, 5.43, 26.27], [2.76, 6.98, 26.27], [0.74, 6.98, 23.36], [3.25, 2.35, 23.78], [3.68, 5.44, 24.01], [1.08, 4.26, 23.99], [2.17, 3.75, 20.9], [0.25, 2.33, 22.39], [4.71, 4.68, 21.53], [3.15, 6.98, 21.56], [2.83, 16.28, 30.83], [0.06, 14.68, 30.85], [0.07, 17.89, 30.84], [2.79, 0.79, 31.1], [0.99, 0.79, 28.57], [3.63, 14.67, 28.59], [3.63, 17.89, 28.59], [0.94, 16.28, 28.6], [2.8, 16.28, 26.27], [0.05, 14.74, 26.27], [0.06, 17.83, 26.27], [2.76, 0.78, 26.27], [1.1, 0.39, 24.01], [3.69, 14.7, 24.03], [3.7, 17.86, 24.03], [0.72, 16.28, 23.4], [3.25, 16.28, 21.6], [4.79, 14.0, 21.54], [4.8, 18.55, 21.54], [2.23, 0.92, 21.01]], "largest_force_eV_per_A": 0.017}, "notes_on_the_results": {"warnings": ["In the joined cell, through much of the slab of Ag₃Sn, some distances between neighbours have changed by about 0.5 Å beyond any strain, so it may no longer have the structure that is named."]}, "run_times": ["structure search with the learned potential PET-MAD and D3 (132 atoms): 239 s on 16 vCPUs (AMD EPYC).", "r²SCAN+rVV10 relaxation of a slab in our DFT code, 7 runs (60 to 132 atoms): 280 to 1,060 s each on 16 vCPUs (Intel Xeon).", "r²SCAN+rVV10 single point of a slab in our DFT code, 7 runs (60 to 132 atoms): 120 to 934 s each on 16 vCPUs (AMD EPYC, Intel Xeon)."]}